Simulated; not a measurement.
{"formula": "La6MgAg5", "space_group": "Immm", "property": "orbital make-up of the electronic states", "method": {"name": "r²SCAN, with Löwdin's projections of the states", "program": "our DFT code", "known_error": "In our tests on 61 crystals, our DFT code and VASP agreed within 0.05 eV on a centre and 1 point on a share nine times in ten, but another choice of orbitals often changes a share by 10 to 60% of itself, and typically moves a centre by 0.1 eV, or by 0.3 for an early metal's d and 0.7 for a metal's p."}, "notes": ["Our DFT code projects the states on free atoms' orbitals, made orthogonal by Löwdin's method, and our own script averages over energy, so counts and shares are approximate.", "A shell's centre is the mean energy of the middle 80% of its filled states, over all its element's atoms, and its marks are the means around their 10% and 90% points. Its count includes its share of the bonds, so a formally empty shell has one too.", "Energies are from the Fermi level, and states are counted down to −12 eV, or −17 for La 5d. A shell may have gaps between its marks, so its centre is a mean and needn't be a level. Weight in a distant band can pull a mark far out, and the centre too.", "Densities of states are of both spins, and are converged to about 5%, except beside narrow peaks and in dips. Those at the Fermi level are averaged over about 0.1 eV, so beside a steep edge they take in its tail.", "The rest of the states lies in shells that aren't named, such as most elements' outer s, or in no orbital, as between the atoms. Most metals' empty p shells aren't projected on, so their neighbours' counts and shares take in part of that weight.", "The d shell of La is wide enough to take in part of the neighbours' states, so its weight in the filled states and at the Fermi level can be too high.", "The f shell of La is empty in the free atom, so its count is mixed in from other states, and its weight in the filled states and at the Fermi level depends much on the projection."], "structure": {"cell": {"a": 5.388, "b": 7.74, "c": 16.262}, "sites": [["La", "4g", 0, 0.2657, 0], ["La", "8l", 0, 0.2453, 0.3273], ["Mg", "2b", 0, 0.5, 0.5], ["Ag", "2c", 0.5, 0.5, 0], ["Ag", "4i", 0, 0, 0.1494], ["Ag", "4j", 0.5, 0, 0.3332]], "relaxed_in": "r²SCAN", "starting_structure": "a calculated one from the Alexandria database"}, "values": {"filled_shells": {"La 5d": {"electrons_per_atom": 2.3, "centre_eV": -1.57, "lower_mark_eV": -4.4, "upper_mark_eV": -0.2}, "La 4f": {"electrons_per_atom": 0.1, "centre_eV": -1.33, "lower_mark_eV": -5.0, "upper_mark_eV": -0.1}, "Ag 4d": {"electrons_per_atom": 9.7, "centre_eV": -5.04, "lower_mark_eV": -5.3, "upper_mark_eV": -4.8}}, "states_at_the_fermi_level_per_eV_per_atom": 0.8, "mean_states_per_eV_per_atom_in_ranges_from_the_fermi_level": {"−1.5 to 0 eV": 0.68, "−0.3 to 0 eV": 0.74, "0 to 0.3 eV": 1.16, "0 to 1.5 eV": 1.36}, "shares_at_the_fermi_level_percent": {"La 5d": 72, "La 4f": 7, "Ag 4d": 4, "the rest": 17}, "states_at_the_fermi_level_per_eV_per_atom_of_its_element": {"La 5d": 1.15, "La 4f": 0.11, "Ag 4d": 0.072}}, "ground_state": {"method": "r²SCAN", "program": "our DFT code", "energy_above_hull_meV_per_atom": 18, "magnetic_order": "none"}, "notes_on_the_results": {"notes": ["Within 1.5 eV of the Fermi level the density of states, per eV and atom and averaged over about 0.1 eV, is highest (3.25) at the upper end of that range. Within 1.5 eV of the Fermi level it is lowest (0.24) at the lower end of that range."]}, "run_times": {"this_property": ["Our DFT code, r²SCAN single point with density of states (12 atoms, 7×7×7 k-mesh, 13×13×13 k-mesh for the density of states): 1.7 min on 16 vCPUs (AMD EPYC)."]}}